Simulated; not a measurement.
{"material": "amorphous Hf₆₁Ta₃₉ oxide", "family": "amorphous high-κ oxides", "design": {"base": "Hf", "second": "Ta", "second_percent": 39, "third": null, "third_percent": 0, "fourth": null, "fourth_percent": 0, "nitrogen": 0}, "nominal_atomic_percent": {"Hf": 19.09, "O": 68.7, "Ta": 12.21}, "method": "One cell of this glass, which learned potentials quenched from the melt and DFT then relaxed. One cell's values scatter about the glass's. Springs kept the hot anions from pairing. So fast a quench leaves more disorder than a real glass has, and the composition may really crystallise or unmix. VASP then calculated the cells in r²SCAN+rVV10 at one k-point, without spin. A cell counts as relaxed if no force is over 0.15 eV/Å. A learned potential proposes how the ions follow a strain or a field, and directions in which it slides are pinned. That can leave one cell's modulus a fifth too high. The moduli are Voigt's averages, an upper bound. Neighbours are counted within 1.32 times the cation's usual distance to its three nearest anions, and their means are over the cations. The mean bond length averages each kind of bond's median. The formation energy is from the elements' crystals and molecules, whose runs had their own cutoff and k-meshes, with no correction. The electrons' responses are plain r²SCAN's. The spectrum is of independent electrons on a finer mesh, with the empty bands raised by HSE06's shift. Tauc's line is fitted where α is 30,000 to 200,000 per cm, and no gap is given where it ends well below the cells' lowest transitions. The index is at 633 nm, from ε∞ in a finite field, with that spectrum's dispersion.", "check_against_measurements": {"summary": "Against measurements on dense films and bulk glasses of oxides and oxynitrides, this method's mean error, and its root-mean-square error in a change, were: density 1% low and 5% (45 cases); Young's modulus 18% low and 21% (29 cases); index 1% high and 3% (34 cases); dielectric constant κ 3% low and 37% (76 cases); Tauc gap 13% low and 23% (31 cases, and 1 with no value). Over amorphous materials of all sorts, they were 1% high and 2% for 50 bond lengths, and 1% high and 13% for 53 coordination numbers. No formation energy or thermal conductivity was compared.", "properties": {"density": {"bar": "met", "least_change_taken_as_resolved": "12%"}, "Young's modulus": {"bar": "missed, with an error in a change of 21% (23% among films), against a bar of 11% and 64% for predicting no change", "least_change_taken_as_resolved": "26%"}, "refractive index": {"bar": "missed, with an error in a change of 4.1% among films, against a bar of 3.5% and 19% for predicting no change", "least_change_taken_as_resolved": "7%"}, "dielectric constant κ": {"bar": "missed, with an error in a change of 37% (45% among films), against a bar of 15% and 90% for predicting no change", "least_change_taken_as_resolved": "57%"}, "Tauc gap": {"bar": "missed, with an error in a change of 23%, against a bar of 9% and 39% for predicting no change", "least_change_taken_as_resolved": "26%"}, "mean bond length": {"bar": "missed, with an error in a change of 2.7% among films, against a bar of 2% and 22% for predicting no change", "least_change_taken_as_resolved": "4%"}, "mean coordination number": {"bar": "missed, with an error in a change of 13% (15% among films), against a bar of 10% and 69% for predicting no change", "least_change_taken_as_resolved": "17%"}}}, "atoms_in_the_cell": {"Hf": 19, "O": 68, "Ta": 12}, "density_g_per_cm3": 9.205, "youngs_modulus_gpa": 111.921, "mean_coordination": 6.355, "mean_bond_length_angstrom": 2.064, "formation_energy_ev_per_atom": -3.455, "static_dielectric_constant": 19.136, "refractive_index": 2.14, "tauc_gap_ev": 5.211, "bulk_modulus_gpa": 118.459, "shear_modulus_gpa": 41.683, "electronic_dielectric_constant": 4.427, "hse06_gap_between_levels_at_gamma_ev": 5.012, "failures": [], "structure_from_the_learned_potential": {"cubic_cell_side_angstrom": 10.695, "positions_angstrom": {"Hf": [[1.184, 3.692, 0.031], [0.283, 10.653, 10.43], [6.646, 3.863, 4.588], [5.574, 0.791, 2.893], [5.518, 2.477, 7.997], [3.191, 3.837, 5.265], [9.811, 6.05, 8.343], [9.941, 7.509, 0.729], [9.231, 2.725, 8.721], [9.393, 0.718, 3.01], [8.534, 9.5, 8.258], [1.698, 1.403, 7.785], [3.356, 9.234, 5.613], [2.257, 9.68, 1.987], [4.038, 0.996, 10.644], [1.648, 1.083, 4.384], [3.997, 3.54, 2.092], [7.339, 7.282, 6.385], [0.356, 5.134, 2.81]], "O": [[9.332, 7.755, 7.299], [9.111, 5.707, 1.639], [2.311, 9.882, 3.971], [7.224, 4.744, 0.229], [2.992, 8.173, 7.479], [2.917, 7.736, 1.929], [1.123, 4.374, 4.572], [9.425, 0.414, 0.997], [3.566, 1.719, 8.584], [4.729, 9.876, 7.096], [0.763, 0.585, 2.607], [6.031, 1.292, 9.701], [10.268, 4.321, 9.42], [4.404, 5.296, 1.086], [4.701, 10.583, 4.639], [2.378, 5.02, 9.656], [5.422, 2.669, 3.617], [4.574, 9.789, 9.896], [8.917, 6.778, 9.938], [0.537, 9.047, 1.043], [6.982, 0.096, 1.684], [7.596, 5.863, 7.836], [10.463, 3.534, 1.506], [7.848, 9.371, 6.218], [6.631, 8.42, 8.107], [6.966, 4.814, 2.699], [2.883, 2.686, 0.504], [2.262, 2.292, 6.067], [10.418, 1.749, 4.56], [4.101, 10.565, 1.855], [6.627, 1.081, 6.959], [3.344, 7.4, 9.906], [5.064, 3.378, 6.141], [4.869, 6.524, 8.136], [3.366, 7.447, 4.661], [5.741, 7.278, 2.576], [7.206, 0.415, 4.232], [2.18, 0.17, 0.338], [10.161, 10.158, 7.098], [6.172, 6.883, 10.438], [1.583, 10.277, 8.729], [0.907, 8.159, 5.791], [9.613, 9.645, 3.921], [8.984, 0.73, 9.068], [5.742, 8.224, 5.346], [0.174, 7.151, 3.166], [0.664, 1.967, 9.654], [4.984, 4.151, 9.044], [8.14, 2.366, 2.747], [10.545, 2.431, 7.169], [5.176, 2.106, 1.268], [2.777, 5.141, 6.745], [7.351, 3.446, 8.449], [9.98, 4.992, 6.642], [2.868, 2.483, 3.573], [7.63, 9.621, 10.065], [4.241, 4.976, 3.853], [1.911, 10.555, 6.324], [9.436, 4.353, 3.761], [8.424, 2.564, 0.065], [0.979, 6.942, 8.289], [8.582, 7.043, 4.825], [2.154, 4.633, 1.892], [8.166, 3.169, 5.635], [6.271, 5.764, 5.329], [0.828, 6.179, 0.711], [8.176, 7.978, 1.633], [10.253, 8.979, 9.389]], "Ta": [[6.395, 5.32, 9.239], [8.467, 3.792, 1.573], [0.747, 8.944, 7.604], [7.082, 6.499, 1.399], [2.87, 6.343, 0.737], [10.118, 8.038, 4.604], [5.003, 6.755, 4.193], [10.03, 3.563, 5.442], [4.779, 8.587, 8.567], [6.355, 10.417, 5.755], [7.576, 0.64, 0.014], [2.866, 6.209, 8.235]]}}, "structure_relaxed_by_dft": {"cubic_cell_side_angstrom": 10.626, "positions_angstrom": {"Hf": [[1.144, 3.727, 0.014], [0.265, 10.584, 10.339], [7.132, 3.932, 4.332], [5.54, 0.987, 3.039], [5.63, 2.24, 8.134], [3.69, 3.517, 5.241], [9.773, 6.051, 8.245], [9.802, 7.549, 0.628], [9.213, 2.644, 8.662], [9.236, 0.708, 3.091], [8.417, 9.535, 8.099], [1.811, 1.424, 7.786], [3.397, 9.19, 5.56], [2.211, 9.692, 2.019], [4.019, 1.009, 0.101], [1.608, 1.123, 4.411], [3.889, 3.636, 2.075], [7.054, 7.082, 6.283], [0.232, 5.163, 2.824]], "O": [[9.381, 7.741, 7.083], [9.018, 5.735, 1.551], [2.376, 9.937, 3.98], [7.166, 4.778, 0.119], [3.066, 8.096, 7.371], [2.883, 7.762, 1.804], [0.986, 4.162, 4.384], [9.388, 0.436, 1.076], [3.613, 1.639, 8.663], [4.715, 9.895, 7.111], [0.718, 0.601, 2.659], [6.013, 1.221, 9.897], [10.137, 4.314, 9.339], [4.337, 5.332, 1.01], [4.759, 10.575, 4.688], [2.341, 4.97, 9.475], [5.415, 2.948, 3.824], [4.53, 9.713, 9.876], [8.766, 6.785, 9.783], [0.495, 9.027, 1.06], [6.986, 0.136, 1.896], [7.626, 5.74, 7.682], [10.325, 3.559, 1.483], [7.845, 9.071, 5.861], [6.629, 8.406, 7.912], [6.88, 4.896, 2.508], [2.84, 2.712, 0.531], [2.293, 2.342, 6.044], [10.254, 1.684, 4.604], [4.11, 10.581, 1.944], [7.019, 0.595, 7.336], [3.386, 7.303, 9.696], [5.12, 2.734, 6.319], [4.96, 6.434, 7.927], [3.213, 7.479, 4.506], [5.632, 7.254, 2.516], [7.178, 0.637, 4.431], [2.16, 0.198, 0.362], [10.041, 10.152, 6.972], [6.058, 6.897, 10.204], [1.546, 10.224, 8.68], [0.89, 8.222, 5.679], [9.438, 9.52, 3.816], [9.063, 0.669, 9.143], [5.497, 8.115, 5.34], [10.619, 7.068, 3.419], [0.663, 1.991, 9.603], [4.968, 4.018, 8.932], [7.926, 2.48, 2.756], [10.57, 2.434, 7.151], [5.146, 2.213, 1.409], [3.036, 5.019, 6.55], [7.334, 3.366, 8.427], [10.141, 5.035, 6.574], [3.0, 2.352, 3.562], [7.576, 9.515, 9.988], [3.881, 4.999, 3.738], [1.938, 10.524, 6.329], [9.192, 4.363, 3.802], [8.334, 2.515, 0.053], [1.036, 6.901, 8.126], [8.349, 6.75, 4.824], [2.038, 4.696, 1.792], [8.212, 3.204, 5.818], [6.022, 5.54, 5.195], [0.76, 6.242, 0.588], [8.054, 8.007, 1.572], [10.154, 8.898, 9.287]], "Ta": [[6.341, 5.247, 9.051], [8.364, 3.826, 1.441], [0.723, 8.927, 7.479], [6.952, 6.554, 1.271], [2.787, 6.359, 0.634], [9.774, 8.013, 4.83], [4.784, 6.649, 4.065], [10.094, 3.527, 5.479], [4.774, 8.512, 8.561], [6.38, 10.26, 5.823], [7.596, 0.533, 0.164], [2.885, 6.117, 8.018]]}}, "run_times": ["melt and quench on the learned potential PET-MAD-S 1.6, 3 runs (99 atoms): 5,055 to 5,628 s each on 4 vCPUs (Intel Xeon).", "r²SCAN+rVV10 relaxation in VASP, 6 runs (99 atoms): 286 to 4,307 s each on 16 vCPUs (AMD EPYC, Intel Xeon).", "r²SCAN response to a field in VASP, 4 runs (99 atoms): 1,259 to 1,703 s each on 16 vCPUs (AMD EPYC, Intel Xeon).", "r²SCAN+rVV10 force constants in VASP, 4 runs (99 atoms): 505 to 737 s each on 16 vCPUs (AMD EPYC, Intel Xeon).", "r²SCAN+rVV10 elastic constants in VASP, 6 runs (99 atoms): 683 to 1,536 s each on 16 vCPUs (AMD EPYC, Intel Xeon).", "HSE06 levels in VASP, 4 runs (99 atoms): 169 to 373 s each on 16 vCPUs (AMD EPYC, Intel Xeon).", "r²SCAN optical spectrum in VASP, 4 runs (99 atoms): 497 to 955 s each on 16 vCPUs (AMD EPYC).", "melt and quench on the learned potential PET-MAD-S 1.6 (with VASP's single points, to correct its pressure), 3 runs (99 atoms): 6,844 to 7,559 s each on 4 vCPUs (AMD EPYC)."]}